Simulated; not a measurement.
{"stack_from_the_bottom_up": "W(110) | about 7.5 N atoms per nm² | Cu(111)", "subject": "The electrical resistance and the adhesion of a join that holds foreign atoms, such as an etch, a precursor or the air leaves, as at the floor of a via in a chip's wiring.", "series": ["W(110) | about 7.5 N atoms per nm² | another conductor (what changes is that conductor, and with it the match of the lattices)", "Cu(111) | about 7.5 N atoms per nm² | another conductor (what changes is that conductor, and with it the match of the lattices)", "About 7.5 foreign atoms per nm² between W(110) and Cu(111) (what changes is their element)"], "method": {"structure": "Plane-wave PAW r²SCAN in our DFT code, at 0 K, with a smooth cutoff centred on 510 eV and no spin–orbit coupling. The slab has 167 atoms and 100 Å², with vacuum beyond it and a dipole correction. Its crystals share one plane lattice, at which each bulk was relaxed along the normal. Each lead's outer planes keep that bulk's spacing, and the upper ones move as one block. The rest was relaxed with 10 k-points in the plane and 0.2 eV of Gaussian smearing, without spin.", "search": "The learned potentials PET-MAD-XS and PET-MAD proposed forms, in 1,530 relaxations and short anneals. Those varied each crystal's translation and twin, the foreign atoms' places, and the number of each lead's atoms at its face (by whole formula units), which come from or go to its bulk. The first, independent searches ended 0.00, 0.03, 0.05 and 0.06 J/m² over PET-MAD's lowest, and others went on from their forms, so a lower one may well exist. r²SCAN relaxed 12 forms, and the lowest that kept both leads' crystals whole is given, whose start PET-MAD had put 0.03 J/m² over its own. The faces, their orientation and the repeat were chosen, and the foreign atoms were kept at the join and from forming a gas's molecules, so their loss wasn't tried.", "resistance": "Landauer transmission at zero bias between two semi-infinite perfect crystals, from plane-wave PAW DFT in our DFT code, in r²SCAN, PBEsol, LAK (the meta-GGA of Lebeda, Aschebrock and Kümmel) and PBEsol+SOC (with spin–orbit coupling), all on one structure. The junction's potential comes from a slab of 327 atoms, with about 15 Å or more of each crystal, k-points that span 38 Å or more, a Gaussian smearing of 0.1 eV and no search for lower electronic states. Each crystal's potential comes from a bulk run of its own. The plane waves fade out smoothly around 510 eV in r²SCAN, 480 eV in PBEsol, 570 eV in LAK and 480 eV in PBEsol+SOC. The conductance per area, G, is averaged over the electrons' energies at 300 K, with the atoms at rest, and is summed over 62 inequivalent k-points in r²SCAN, on a fixed mesh of 12×10. With G₁ and G₂ the perfect crystals' ballistic conductances, the specific resistance is 1/G − (1/G₁ + 1/G₂)/2, a formula that takes the arriving electrons' directions to be randomised. 1 fΩ m² is 10⁻¹⁵ Ω m².", "adhesion": "The work of separation is the least that was found for a cut at the join, with the foreign atoms free to take any place on either face, so a fast crack may need more. The leads' atoms only relax after each such move, though that can rebuild a face. None comes from or goes to the bulk on parting, so the faces keep any vacancies of the join. The potentials relaxed 1,359 partings, and r²SCAN their best 3. Those came from two independent searches, whose works differed by 0.04 J/m² (2.3%). They tried other places for the foreign atoms only in cuts that ran among them or within about a plane of the nearest, though then from any depth, and only relaxed the other cuts. Each half keeps the stack's plane lattice, and was shaken and relaxed by r²SCAN, with no other search for reconstructions. The energies are single points with 18 k-points and 0.15 eV of smearing, extrapolated to none, each with a search for lower electronic states, which tries other magnetic orders in r²SCAN only. PBEsol and RPBE use r²SCAN's structures, scaled evenly to their own mean volume of the two leads."}, "checks_and_errors": {"resistance": "This method missed its lab check. On sharp joins of 27 pairs of elemental metals, the main method differed from the resistances measured in cold, mostly sputtered multilayers by a factor of 1.8 on average, with 16 too high, and several off by over threefold. A magnet counted by a quarter of the sum of its two spins' resistances. Without the 4 pairs that mix most in those samples the mean factor was 1.6. Where two pairs' measurements differ by over 75%, it ordered them rightly 83% of the time. Through a layer of h-BN it was many orders of magnitude under the one measurement, whose transferred sheet may not have been in clean contact. We found no usable measurement for a conducting liner, a residue or a compound's join. As a second code, SIESTA with TBtrans repeated 88 of our smaller junctions in PBEsol, on the same structures and by the same formula. Of those, 53 had a liner or residue, and 81 were drawn at random. It gave no result on 2 more. It hadn't finished 2 more. Our DFT code's whole resistance differed from SIESTA's by a median 1.9%, and by at most 17%.", "adhesion": "Works of adhesion missed our lab check, on 12 similar pairs, nearly all with Cu. Clean cells at 0 K differed from the measurements, most of which were made hot, by 99% of their size on average (10 too high).", "our_tests_of_these_stacks": "In 12 stacks, longer leads with refined k-points moved the resistance by under 4%, but by 9% through graphene. In eight, denser k-points moved the work by under 1%. The structure is far less sure. Nearly tied forms have differed twofold in resistance. In ten such joins a repeat of 1.6 to 2 times the area, with nearly the same amount, changed the resistance by a median 11% and by up to 33%. It changed the work by a median 11% and by up to 43%, except that the weakest join's doubled. Those changes include any misses of the searches. In 12 drawn at random, a search of twice the effort from another seed ended over 0.01 J/m² lower twice and higher twice, by up to 0.09 J/m² (about 4% of a typical work). ", "limits": "A join with foreign atoms is in the lowest form that was found with the conductors' faces free to rearrange, and not as a process would leave it. Leads of one conductor are aligned or twinned, so their clean join has no ordinary grain boundary and little or no resistance, whereas two conductors' has its own. The repeat is too small for wide islands. Semilocal functionals can make an oxide or a halide conduct too well."}, "layers_in_r²SCAN": {"lower W": {"crystal": "bcc", "surface_cells": 14, "principal_strains_in_the_plane_percent": [1.3, -1.1], "strain_along_the_normal_percent": 0.0}, "N": {"atoms": {"N": 7}, "atoms_per_nm2": 7.0, "range_of_their_heights_A": 0.07}, "upper Cu": {"crystal": "fcc", "surface_cells": 18, "principal_strains_in_the_plane_percent": [1.2, -1.3], "strain_along_the_normal_percent": 0.0, "least_angle_between_its_closest_rows_and_those_of_the_crystal_below_deg": 6}, "atoms_added_to_the_lower_and_the_upper_lead's_perfect_face": [0, 0]}, "resistance": {"by_method": {"r²SCAN": {"specific_resistance_fOhm_m2": 1.7, "conductance_per_fOhm_m2": 0.3616, "perfect_crystal's_ballistic_conductance_per_fOhm_m2": {"lower W": 0.806, "upper Cu": 1.12}, "percent_of_channels_reflected": {"lower W": 55.1, "upper Cu": 67.6}, "percent_that_must_reflect_for_want_of_a_channel_at_the_same_wavevector_of_this_cell": {"lower W": 4.0, "upper Cu": 31.0}, "change_in_the_resistance_on_every_other_k_point_percent": 1.0}, "PBEsol": {"specific_resistance_fOhm_m2": 1.59, "conductance_per_fOhm_m2": 0.3837, "perfect_crystal's_ballistic_conductance_per_fOhm_m2": {"lower W": 0.884, "upper Cu": 1.12}, "percent_of_channels_reflected": {"lower W": 56.6, "upper Cu": 65.6}, "percent_that_must_reflect_for_want_of_a_channel_at_the_same_wavevector_of_this_cell": {"lower W": 6.0, "upper Cu": 25.0}, "change_in_the_resistance_on_every_other_k_point_percent": 1.2}, "LAK": {"specific_resistance_fOhm_m2": 1.83, "conductance_per_fOhm_m2": 0.3343, "perfect_crystal's_ballistic_conductance_per_fOhm_m2": {"lower W": 0.7, "upper Cu": 1.12}, "percent_of_channels_reflected": {"lower W": 52.2, "upper Cu": 70.1}, "percent_that_must_reflect_for_want_of_a_channel_at_the_same_wavevector_of_this_cell": {"lower W": 1.0, "upper Cu": 38.0}, "change_in_the_resistance_on_every_other_k_point_percent": 0.5}, "PBEsol+SOC": {"specific_resistance_fOhm_m2": 1.8, "conductance_per_fOhm_m2": 0.3435, "perfect_crystal's_ballistic_conductance_per_fOhm_m2": {"lower W": 0.75, "upper Cu": 1.12}, "percent_of_channels_reflected": {"lower W": 54.2, "upper Cu": 69.2}, "percent_that_must_reflect_for_want_of_a_channel_at_the_same_wavevector_of_this_cell": {"lower W": 3.0, "upper Cu": 35.0}, "change_in_the_resistance_on_every_other_k_point_percent": -1.5}}, "range_across_methods_as_percent_of_their_mean": 13.7, "what_it_adds_to_a_via_of_10_by_10_nm_in_r²SCAN_ohm": 17.0}, "adhesion": {"the weakest cut": {"work_of_separation_J_m2": {"r²SCAN": 1.96, "PBEsol": 2.15, "RPBE": 1.16}, "N_atoms_on_each_half": {"lower": 7, "upper": 0}, "outer_layers_of_each_relaxed_half_ending_at_its_face": {"lower": "14 W / 14 W / 7 N", "upper": "18 Cu / 18 Cu / 18 Cu"}, "work_functions_of_the_parted_faces_in_r²SCAN_eV": {"lower half": 5.15, "upper half": 4.84}}}, "other_low_forms": [{"r²SCAN_energy_over_the_given_form_J_m2": 0.019, "atoms_added_to_the_lower_and_the_upper_lead's_perfect_face": [0, -1], "r²SCAN_specific_resistance_fOhm_m2": 1.74}, {"r²SCAN_energy_over_the_given_form_J_m2": 0.026, "atoms_added_to_the_lower_and_the_upper_lead's_perfect_face": [-1, 0], "r²SCAN_specific_resistance_fOhm_m2": 1.79}], "with_copper_for_comparison": {"Cu(111) | about 7.5 N atoms per nm² | Cu(111)": {"specific_resistance_fOhm_m2": {"r²SCAN": 1.45, "PBEsol": 1.42, "LAK": 1.49}, "work_of_separation_J_m2": {"r²SCAN": 2.31, "PBEsol": 2.48, "RPBE": 1.54}, "notes": ["On parting, 9 Cu of the leads moved by over 1 Å (up to 2.1), and the work includes whatever that rebuilding gains."]}}, "bonds_and_charges_in_r²SCAN": {"N": {"its_atoms": {"N": {"atoms": 7, "mean_bader_charge_e": -1.39}}, "their_neighbours": {"N-N": {"shortest_A": 2.69}, "N-Cu": {"shortest_A": 1.89, "within_2.44_A": {"for_each_atom": 2.9, "mean_A": 2.18}}, "N-W": {"shortest_A": 2.0, "within_2.59_A": {"for_each_atom": 3.0, "mean_A": 2.06}}}, "the_leads'_atoms_that_it_touches_beyond_that_range": {"W": {"atoms": 11, "mean_bader_charge_e": 0.66}, "Cu": {"atoms": 11, "mean_bader_charge_e": 0.23}}}, "the leads' deeper relaxed planes": {"lower W": {"W": {"atoms": 28, "mean_bader_charge_e": 0.02}}, "upper Cu": {"Cu": {"atoms": 36, "mean_bader_charge_e": 0.0}}}, "net_bader_charge_e_per_nm2": {"N": -9.8}}, "notes": ["From the bottom up, the repeat's layers of atoms around the N are 14 W / 14 W / 7 N / 18 Cu / 18 Cu, with 2.2, 1.2, 1.4 and 2.1 Å between their mean heights. The plane there that the fewest bonds between the leads' atoms cross has 87% as many as in the lower crystal, counting a bond as fading from 2.82 to 3.15 Å."], "structure": {"about": "The relaxed slab. Its first 28 atoms and its next 36 are perfect crystal, which the lower and the upper lead continue.", "cell_A": [[8.861, 0.0, 0.0], [-2.2153, 11.2348, 0.0], [0.0, 0.0, 33.0]], "atoms_A": [["W", 6.646, 4.815, 8.741], ["W", 0.0, 3.21, 8.741], ["W", 2.215, 1.605, 8.741], ["W", 4.431, 0.0, 8.741], ["W", 4.431, 9.63, 8.741], ["W", 6.646, 8.025, 8.741], ["W", 0.0, 6.42, 8.741], ["W", 2.215, 4.815, 8.741], ["W", 4.431, 3.21, 8.741], ["W", 6.646, 1.605, 8.741], ["W", 0.0, 0.0, 8.741], ["W", 0.0, 9.63, 8.741], ["W", 2.215, 8.025, 8.741], ["W", 4.431, 6.42, 8.741], ["W", 6.646, 3.21, 6.5], ["W", 0.0, 1.605, 6.5], ["W", 2.215, 0.0, 6.5], ["W", 2.215, 9.63, 6.5], ["W", 4.431, 8.025, 6.5], ["W", 6.646, 6.42, 6.5], ["W", 0.0, 4.815, 6.5], ["W", 2.215, 3.21, 6.5], ["W", 4.431, 1.605, 6.5], ["W", 6.646, 0.0, 6.5], ["W", 6.646, 9.63, 6.5], ["W", 0.0, 8.025, 6.5], ["W", 2.215, 6.42, 6.5], ["W", 4.431, 4.815, 6.5], ["Cu", 6.59, 1.86, 24.284], ["Cu", -0.056, 0.612, 24.284], ["Cu", -0.056, 10.599, 24.284], ["Cu", 2.159, 9.35, 24.284], ["Cu", 4.374, 8.102, 24.284], ["Cu", 6.59, 6.854, 24.284], ["Cu", -0.056, 5.605, 24.284], ["Cu", 2.159, 4.357, 24.284], ["Cu", 4.374, 3.109, 24.284], ["Cu", 4.374, 0.612, 24.284], ["Cu", 4.374, 10.599, 24.284], ["Cu", 6.59, 9.35, 24.284], ["Cu", -0.056, 8.102, 24.284], ["Cu", 2.159, 6.854, 24.284], ["Cu", 4.374, 5.605, 24.284], ["Cu", 6.59, 4.357, 24.284], ["Cu", -0.056, 3.109, 24.284], ["Cu", 2.159, 1.86, 24.284], ["Cu", 5.141, 1.86, 26.349], ["Cu", 7.357, 0.612, 26.349], ["Cu", -1.504, 10.599, 26.349], ["Cu", 0.711, 9.35, 26.349], ["Cu", 2.926, 8.102, 26.349], ["Cu", 5.141, 6.854, 26.349], ["Cu", 7.357, 5.605, 26.349], ["Cu", 0.711, 4.357, 26.349], ["Cu", 2.926, 3.109, 26.349], ["Cu", 2.926, 0.612, 26.349], ["Cu", 2.926, 10.599, 26.349], ["Cu", 5.141, 9.35, 26.349], ["Cu", -1.504, 8.102, 26.349], ["Cu", 0.711, 6.854, 26.349], ["Cu", 2.926, 5.605, 26.349], ["Cu", 5.141, 4.357, 26.349], ["Cu", 7.357, 3.109, 26.349], ["Cu", 0.711, 1.86, 26.349], ["W", 6.7, 9.629, 15.419], ["W", 0.033, 8.023, 15.418], ["W", 2.257, 6.449, 15.432], ["W", 4.484, 4.863, 15.551], ["W", 6.713, 3.209, 15.478], ["W", 0.057, 1.55, 15.526], ["W", 0.137, 11.196, 15.521], ["W", 2.235, 9.598, 15.413], ["W", 4.476, 8.043, 15.42], ["W", 6.68, 6.446, 15.43], ["W", 0.056, 4.844, 15.536], ["W", 2.264, 3.219, 15.5], ["W", 4.48, 1.626, 15.495], ["W", 4.393, 11.205, 15.467], ["W", 6.648, 8.012, 13.193], ["W", 0.007, 6.39, 13.205], ["W", 2.232, 4.79, 13.249], ["W", 4.451, 3.201, 13.251], ["W", 6.668, 1.626, 13.242], ["W", 0.016, 0.032, 13.227], ["W", 0.001, 9.658, 13.198], ["W", 2.216, 8.022, 13.206], ["W", 4.436, 6.389, 13.213], ["W", 6.66, 4.789, 13.247], ["W", 0.024, 3.206, 13.242], ["W", 2.233, 1.621, 13.257], ["W", 4.436, 0.029, 13.22], ["W", 4.441, 9.652, 13.201], ["W", 6.645, 6.411, 10.981], ["W", 0.0, 4.805, 10.99], ["W", 2.218, 3.209, 10.994], ["W", 4.429, 1.613, 10.995], ["W", 6.647, 0.008, 10.986], ["W", 6.646, 9.635, 10.971], ["W", 0.002, 8.024, 10.975], ["W", 2.215, 6.409, 10.981], ["W", 4.432, 4.806, 10.991], ["W", 6.645, 3.207, 10.993], ["W", 0.004, 1.614, 10.99], ["W", 2.214, 0.013, 10.984], ["W", 2.215, 9.638, 10.977], ["W", 4.425, 8.023, 10.974], ["Cu", 2.054, 1.807, 17.708], ["Cu", 4.223, 0.579, 17.902], ["Cu", 4.234, 10.675, 18.252], ["Cu", 6.521, 9.39, 18.209], ["Cu", -0.143, 8.096, 18.214], ["Cu", 2.065, 6.835, 18.236], ["Cu", 4.271, 5.561, 18.252], ["Cu", 6.432, 4.403, 17.811], ["Cu", -0.179, 3.144, 17.657], ["Cu", 8.7, 0.723, 18.252], ["Cu", -0.118, 10.62, 18.251], ["Cu", 2.07, 9.341, 18.21], ["Cu", 4.31, 8.131, 18.207], ["Cu", 6.487, 6.85, 18.234], ["Cu", -0.166, 5.553, 18.247], ["Cu", 2.002, 4.388, 17.846], ["Cu", 4.226, 3.14, 17.677], ["Cu", 6.402, 1.864, 17.728], ["Cu", 0.698, 1.909, 20.103], ["Cu", 2.857, 0.665, 20.118], ["Cu", 2.791, 10.627, 20.203], ["Cu", 5.048, 9.377, 20.227], ["Cu", -1.599, 8.111, 20.233], ["Cu", 0.607, 6.85, 20.238], ["Cu", 2.813, 5.582, 20.204], ["Cu", 5.098, 4.312, 20.097], ["Cu", 7.332, 3.105, 19.871], ["Cu", 7.25, 0.663, 20.203], ["Cu", -1.603, 10.632, 20.233], ["Cu", 0.618, 9.356, 20.242], ["Cu", 2.841, 8.104, 20.238], ["Cu", 5.036, 6.85, 20.239], ["Cu", 7.236, 5.573, 20.195], ["Cu", 0.664, 4.337, 20.113], ["Cu", 2.897, 3.129, 19.916], ["Cu", 5.09, 1.859, 19.947], ["Cu", 8.068, 1.887, 22.188], ["Cu", 1.406, 0.639, 22.227], ["Cu", 1.377, 10.628, 22.247], ["Cu", 3.595, 9.37, 22.256], ["Cu", 5.81, 8.108, 22.262], ["Cu", -0.841, 6.844, 22.256], ["Cu", 1.385, 5.595, 22.248], ["Cu", 3.629, 4.346, 22.194], ["Cu", 5.866, 3.096, 22.131], ["Cu", 5.812, 0.636, 22.221], ["Cu", 5.812, 10.624, 22.258], ["Cu", -0.835, 9.364, 22.265], ["Cu", 1.384, 8.105, 22.266], ["Cu", 3.596, 6.846, 22.262], ["Cu", 5.816, 5.586, 22.242], ["Cu", -0.81, 4.337, 22.185], ["Cu", 1.439, 3.119, 22.177], ["Cu", 3.639, 1.888, 22.141], ["N", 6.059, 8.03, 16.655], ["N", 1.622, 8.029, 16.663], ["N", 3.842, 6.507, 16.647], ["N", -0.561, 9.61, 16.653], ["N", 6.059, 11.143, 16.598], ["N", -0.584, 6.491, 16.637], ["N", 3.802, 9.596, 16.666]]}, "run_times": ["r²SCAN relaxation of a bulk crystal, in our DFT code, 2 runs (1 atoms): 4 s each on 8 vCPUs (AMD EPYC).", "r²SCAN relaxation of the bulk crystals on their common plane lattice, in our DFT code (1 atoms): 38 s on 16 vCPUs (Intel Xeon 6975P-C).", "search for the stack's forms with the learned potentials PET-MAD-XS and PET-MAD, 7 runs (167 atoms): 2,006 to 5,301 s each on 16 vCPUs (AMD EPYC, Intel Xeon).", "r²SCAN relaxation of the stack, in our DFT code, 12 runs (165 to 167 atoms): 529 to 2,278 s each on 32 vCPUs (AMD EPYC, AMD EPYC 9755, Intel Xeon).", "r²SCAN single point of a strained bulk crystal, in our DFT code, 2 runs (1 atoms): 27 to 39 s each on 16 vCPUs (Intel Xeon 6975P-C).", "r²SCAN single point, in our DFT code, 2 runs (166 to 167 atoms): 3,166 to 4,949 s each on 32 vCPUs (AMD EPYC, AMD EPYC 9755).", "r²SCAN single point, in our DFT code (166 atoms): 96 s on one H100.", "search for the weakest cut with the learned potentials PET-MAD-XS and PET-MAD, 2 runs (167 atoms): 333 to 740 s each on 16 vCPUs (Intel Xeon).", "r²SCAN relaxation of one of the parted halves, in our DFT code, 6 runs (77 to 90 atoms): 147 to 528 s each on 16 vCPUs (AMD EPYC, Intel Xeon).", "r²SCAN single point, in our DFT code, 2 runs (77 to 90 atoms): 2,875 to 3,782 s each on 16 vCPUs (Intel Xeon).", "PBEsol relaxation of a bulk crystal, in our DFT code (1 atoms): 8 s on 16 vCPUs (AMD EPYC).", "PBEsol relaxation of a bulk crystal, in our DFT code (1 atoms): 6 s on 8 vCPUs (AMD EPYC).", "PBEsol single point, in our DFT code, in which at least one calculation stopped for want of memory: 657 s on 16 vCPUs (AMD EPYC).", "PBEsol single point, in our DFT code, 2 runs (77 to 167 atoms): 25 to 61 s each on one H100.", "RPBE relaxation of a bulk crystal, in our DFT code (1 atoms): 7 s on 16 vCPUs (AMD EPYC).", "RPBE relaxation of a bulk crystal, in our DFT code (1 atoms): 6 s on 8 vCPUs (AMD EPYC).", "RPBE single point, in our DFT code, 2 runs (77 to 90 atoms): 534 to 891 s each on 16 vCPUs (Intel Xeon).", "PBEsol single point, in our DFT code (90 atoms): 814 s on 16 vCPUs (AMD EPYC).", "RPBE single point, in our DFT code (167 atoms): 66 s on one H100.", "r²SCAN transmission in our DFT code, 3 runs (326 to 327 atoms): 231 to 264 s each on one H100.", "PBEsol transmission in our DFT code (327 atoms): 217 s on one H100.", "LAK transmission in our DFT code (327 atoms): 260 s on one H100.", "transmission in our DFT code, with no result as it ran out of memory: 203 s on one H100.", "PBEsol+SOC transmission in our DFT code, in which at least one calculation stopped for want of memory: 6 s on 32 vCPUs (Intel Xeon).", "PBEsol+SOC transmission in our DFT code (327 atoms): 1,924 s on one H100."]}